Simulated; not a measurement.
{"molecule": "Rh(acac)(cod)", "what": "How (acetylacetonato)(1,5-cyclooctadiene)rhodium ionises, takes up an electron and breaks into ions, in the gas", "formula": "C13H19O2Rh", "ligands": {"acac": "acetylacetonato", "cod": "1,5-cyclooctadiene"}, "about": "Each species is calculated as one molecule in vacuum, in its lowest form found. Molecules are chosen to fill series, and some have never been made.", "series": ["The ions of M(acac)(cod), in the gas", "The ions of Rh(cod)X, in the gas", "The ions of Rh(acac)L (L neutral), in the gas", "Ions by the loss of acac from M(acac)(cod), in the gas", "Ions by the loss of X from Rh(cod)X, in the gas", "Ions by the loss of acac from Rh(acac)L (L neutral), in the gas", "Ions by the loss of cod from M(acac)(cod), in the gas", "Ions by the loss of cod from Rh(cod)X, in the gas", "Ions by the loss of L from Rh(acac)L (L neutral), in the gas"], "method": {"program": "PySCF 2.15.1, with density fitting. Our own code converges most of its orbitals, by direct minimisation, moves the atoms, and does some of its sums in a faster order.", "structures": "Relaxed in ωB97X-D3(BJ) and def2-TZVP (def2-SVP on C and H past 12 atoms), with core potentials beyond Kr, and with diffuse s and p functions for an anion. Differences of its forces gave the harmonic vibrations. Hirshfeld's charges and spins rest on spherical, spin-restricted Hartree–Fock atoms in their ground configurations, with fractional fillings.", "search": "A neutral's shapes, conformers and spins were searched with the learned potential OrbMol-v2, and then with DFT. Each ion was relaxed in its likely spins, first in def2-SVP, from the neutral's structure, from forms that the potential proposed and, with up to 8 atoms, from stretched and bent ones. It's the lowest form that any start reached, even if its bonds changed. Other isomers weren't searched for, and may lie lower.", "energies": "Differences of single points on those structures, with all electrons and scalar relativity (X2C), in x2c-TZVPPall with diffuse s, p and d functions (on H, x2c-TZVPall with a diffuse s). Each electronic state is the lowest found in ωB97X-D3(BJ), and the other methods start from it. Open shells are unrestricted, and so is a singlet where that was found to lower it. The main method is ωB97M-V, whose VV10 term is added after convergence, and B2GP-PLYP is a double hybrid. Each species has the spin that is lowest in ωB97M-V, unless all three other functionals put another lower. PBE0, and r²SCAN more so, tend to spread a hole or an extra electron too widely, which makes such ions too stable. An anion counts only if it holds its electron, in ωB97M-V and at its own structure, since the energy of one that doesn't depends on the basis.", "shared_terms": "Every method's value includes the same spin–orbit shift, from two-component X2C with Boettger's screening, in a split-valence basis, with 30% exact and 70% non-collinear Slater exchange, whose spin part is scaled where a transition metal's spin would otherwise change. In tests that scaling itself lowered a state by up to 0.14 eV (2% of an ionisation energy), and which states had it isn't recorded. The shift can also miss much of a degenerate level's lowering, which matters most in small radicals of heavy metals. Adiabatic values and thresholds are for 0 K, with the same unscaled zero-point energies. Vertical ones have none. An affinity is positive where the anion lies below the neutral.", "neutrals_whose_search_was_refined_in_PBE0-D3(BJ)_in_dft": ["Rh(acac)(cod)", "Rh(cod)", "acac", "Rh(acac)", "cod"]}, "checks_against_measurements": ["On 24 measured vertical ionisation energies of transition metals' compounds (d⁰ and d¹⁰ halides and oxides, metallocenes and two carbonyls), ωB97M-V is off by a mean of 0.22 eV (2.3%), which passes the limit of 5% that was set beforehand, as do its trends. It had no case like this one, so this counts as unchecked.", "On 23 measured adiabatic ionisation energies of transition metals' compounds (small oxides, carbonyls, Cp compounds and three monofluorides), ωB97M-V is off by a mean of 0.22 eV (2.9%), which passes the limit of 5% that was set beforehand, as do its trends. It had no case like this one, so this counts as unchecked.", "On 36 measured adiabatic electron affinities of transition metals' compounds (mostly oxides and carbonyls, with only two halides), ωB97M-V is off by a mean of 0.20 eV (9.8%), which passes the limit of 12% that was set beforehand, as do its trends. It had no case like this one, so this counts as unchecked.", "On 14 measured vertical detachment energies (two thirds of them of metal halides' closed-shell anions), ωB97M-V is off by a mean of 0.13 eV (2.7%), but that is too few to judge. It gave no value for 1 more. Its mean signed error is -2.0%, and its largest is 0.22 eV. Its differences between related molecules are 17% off, and 5 of the 5 that are clearly not zero have the right sign. The other methods' mean errors are PBE0-D3(BJ) 11.1% on 14, r²SCAN-D4 15.0% on 14, B2GP-PLYP-D3(BJ) 5.4% on 14, CCSD(T) 1.2% on 14.", "On 16 measured thresholds of dissociative ionisation (of halomethanes, three hydrides and three carbonyls), ωB97M-V is off by a mean of 0.25 eV (2.1%), which passes the limit of 3% that was set beforehand, as do its trends. It had no case like this one, so this counts as unchecked.", "Vertical affinities and the other thresholds have no check of their own."], "check_of_the_search": "120 of these molecules, of up to 25 atoms, were drawn at random and calculated again from other starts, with twice the search. Of 63 main-group ones, 59 kept their ionisation energies and adiabatic affinity within 0.05 eV (about 0.5% of an ionisation energy), and in 1 a value changed by over 0.2 eV or only one search found the ion. Of 57 with a transition metal, 54 kept their ionisation energies and adiabatic affinity within 0.05 eV (about 0.5% of an ionisation energy), and in none a value changed by over 0.2 eV or only one search found the ion.", "check_in_a_second_code": "Psi4 1.11 repeated ωB97M-V's single points for 56 small molecules drawn at random, from its own first guess and with no search for the electronic state. Of 99 adiabatic ionisation energies and affinities, 88 agree within 0.02 eV (about 0.2% of an ionisation energy, or 1% of an affinity), and 9 differ by over 0.1 eV. In 8 of those Psi4's total energies are the higher, as they would be if it stopped in a higher state. The median difference is 0.3 meV. ", "doubts": ["Some of these results are doubtful; see the notes after them."], "ionisation": {"vertical_ionisation_energy": {"eV": {"ωB97M-V": 7.08, "PBE0-D3(BJ)": 6.95, "r²SCAN-D4": 6.93, "B2GP-PLYP-D3(BJ)": 7.33}, "agreement": "They agree on its sign, and span 0.40 eV (6% of ωB97M-V's).", "of_which_eV": {"spin–orbit": -0.02}}, "adiabatic_ionisation_energy": {"eV": {"ωB97M-V": 6.83, "PBE0-D3(BJ)": 6.78, "r²SCAN-D4": 6.8, "B2GP-PLYP-D3(BJ)": 7.17}, "agreement": "They agree on its sign, and span 0.39 eV (6% of ωB97M-V's).", "of_which_eV": {"zero-point": 0.02, "spin–orbit": -0.02}}, "the_ion's_relaxation_from_the_neutral's_structure_in_ωB97M-V_eV": -0.27, "the_orbital_that_is_emptied_in_ωB97M-V": {"percent_on": {"Rh 4d": 85, "Rh 5s": 5, "O 2p": 4}, "rms_radius_Å": 1.2, "without_that_electron_it_is_a": "doublet"}}, "attachment": {"adiabatic_electron_affinity": {"eV": {"ωB97M-V": -0.08, "PBE0-D3(BJ)": -0.08, "r²SCAN-D4": -0.01, "B2GP-PLYP-D3(BJ)": -0.04}, "agreement": "They leave its sign open, as one is within 0.05 eV of zero, and span 0.07 eV (88% of ωB97M-V's).", "of_which_eV": {"zero-point": 0.16, "spin–orbit": 0.0}}, "anion's_vertical_detachment_energy": {"eV": {"ωB97M-V": 0.74, "PBE0-D3(BJ)": 0.73, "r²SCAN-D4": 0.75, "B2GP-PLYP-D3(BJ)": 0.77}, "agreement": "They agree on its sign, and span 0.04 eV (5% of ωB97M-V's).", "of_which_eV": {"spin–orbit": 0.0}}, "the_extra_electron's_orbital_in_the_relaxed_anion_in_ωB97M-V": {"percent_on": {"Rh 4d": 46, "C 2p": 40, "beyond the free atoms' filled and partly filled shells": 5}, "rms_radius_Å": 2.0, "without_that_electron_it_is_a": "singlet"}, "notes": ["At the neutral's structure, Rh(acac)(cod)⁻ isn't bound in these calculations, so no vertical affinity is given.", "In ωB97M-V the anion lies above the neutral and a free electron, so it's at best metastable."]}, "breaking": {"a_threshold_is": "The least energy that an electron has to bring, for two parts at rest in their lowest forms. An ion can appear later than that, since no barrier or rate of breaking is calculated, and attachment happens only at the molecule's resonances, which aren't calculated either. A negative threshold means that the step gives out energy. To break a bond into neutrals or an ion pair, an electron usually has to excite the molecule first, which can take several eV more than the energy given. Only the breaks that are listed were calculated, and another, such as one within a ligand or the loss of H2 or HX, may need less.", "breaks": [{"parts": [{"species": "Rh(cod)", "name": "(1,5-cyclooctadiene)rhodium", "spins": {"Rh(cod)": "doublet", "Rh(cod)⁺": "singlet", "Rh(cod)⁻": "singlet"}, "in_ωB97M-V_eV": {"adiabatic ionisation energy": 5.95, "adiabatic electron affinity": 0.02}}, {"species": "acac", "name": "the neutral radical of the acetylacetonato ligand", "spins": {"acac": "doublet", "acac⁺": "singlet", "acac⁻": "singlet"}, "in_ωB97M-V_eV": {"adiabatic ionisation energy, to acac⁺ (rearranged)": 8.28, "adiabatic electron affinity": 2.71}, "notes": ["acac⁺ has 1 new O–C contact at a bonding distance (1.54 Å).", "In the search's def2-SVP, the lowest form with the neutral's bonds is a triplet 1.3 eV higher, which may not be a minimum."]}], "thresholds": [{"bond dissociation energy at 0 K": "Rh(acac)(cod) → Rh(cod) + acac", "eV": {"ωB97M-V": 4.28, "PBE0-D3(BJ)": 4.22, "r²SCAN-D4": 4.42, "B2GP-PLYP-D3(BJ)": 4.51}, "agreement": "They agree on its sign, and span 0.29 eV (7% of ωB97M-V's).", "of_which_eV": {"zero-point": -0.2, "spin–orbit": 0.0}}, {"dissociative ionisation": "e⁻ + Rh(acac)(cod) → Rh(cod)⁺ + acac + 2 e⁻", "eV": {"ωB97M-V": 10.24, "PBE0-D3(BJ)": 10.14, "r²SCAN-D4": 10.33, "B2GP-PLYP-D3(BJ)": 10.46}, "agreement": "They agree on its sign, and span 0.32 eV (3% of ωB97M-V's).", "of_which_eV": {"zero-point": -0.13, "spin–orbit": 0.0}, "dissociation_energy_of_Rh(acac)(cod)⁺_into_these_in_ωB97M-V_eV": 3.41}, {"dissociative ionisation": "e⁻ + Rh(acac)(cod) → Rh(cod) + acac⁺ (rearranged) + 2 e⁻", "eV": {"ωB97M-V": 12.57, "PBE0-D3(BJ)": 12.59, "r²SCAN-D4": 12.84, "B2GP-PLYP-D3(BJ)": 12.83}, "agreement": "They agree on its sign, and span 0.27 eV (2% of ωB97M-V's).", "of_which_eV": {"zero-point": -0.17, "spin–orbit": 0.0}, "dissociation_energy_of_Rh(acac)(cod)⁺_into_these_in_ωB97M-V_eV": 5.74}, {"dissociative attachment": "e⁻ + Rh(acac)(cod) → Rh(cod)⁻ + acac", "eV": {"ωB97M-V": 4.26, "PBE0-D3(BJ)": 4.24, "r²SCAN-D4": 4.32, "B2GP-PLYP-D3(BJ)": 4.21}, "agreement": "They agree on its sign, and span 0.11 eV (3% of ωB97M-V's).", "of_which_eV": {"zero-point": -0.3, "spin–orbit": 0.0}, "dissociation_energy_of_Rh(acac)(cod)⁻_into_these_in_ωB97M-V_eV": 4.19}, {"dissociative attachment": "e⁻ + Rh(acac)(cod) → Rh(cod) + acac⁻", "eV": {"ωB97M-V": 1.57, "PBE0-D3(BJ)": 1.54, "r²SCAN-D4": 1.71, "B2GP-PLYP-D3(BJ)": 1.7}, "agreement": "They agree on its sign, and span 0.17 eV (11% of ωB97M-V's).", "of_which_eV": {"zero-point": -0.19, "spin–orbit": 0.0}, "dissociation_energy_of_Rh(acac)(cod)⁻_into_these_in_ωB97M-V_eV": 1.49}, {"ion pair": "e⁻ + Rh(acac)(cod) → Rh(cod)⁺ + acac⁻ + e⁻", "eV": {"ωB97M-V": 7.52, "PBE0-D3(BJ)": 7.45, "r²SCAN-D4": 7.62, "B2GP-PLYP-D3(BJ)": 7.65}, "agreement": "They agree on its sign, and span 0.20 eV (3% of ωB97M-V's).", "of_which_eV": {"zero-point": -0.12, "spin–orbit": 0.0}}]}, {"parts": [{"species": "Rh(acac)", "name": "(acetylacetonato)rhodium", "spins": {"Rh(acac)": "singlet", "Rh(acac)⁺": "doublet", "Rh(acac)⁻": "doublet"}, "in_ωB97M-V_eV": {"adiabatic ionisation energy": 6.99, "adiabatic electron affinity": 0.54}}, {"species": "cod", "name": "1,5-cyclooctadiene", "spins": {"cod": "singlet", "cod⁺": "doublet"}, "in_ωB97M-V_eV": {"adiabatic ionisation energy": 8.54}, "notes": ["No form of cod⁻ was found that holds its electron and lies less than 1 eV above cod, in ωB97X-D3(BJ) and without zero-point energy."]}], "thresholds": [{"bond dissociation energy at 0 K": "Rh(acac)(cod) → Rh(acac) + cod", "eV": {"ωB97M-V": 3.57, "PBE0-D3(BJ)": 3.83, "r²SCAN-D4": 4.17, "B2GP-PLYP-D3(BJ)": 4.31}, "agreement": "They agree on its sign, and span 0.74 eV (21% of ωB97M-V's).", "of_which_eV": {"zero-point": -0.1, "spin–orbit": -0.05}}, {"dissociative ionisation": "e⁻ + Rh(acac)(cod) → Rh(acac)⁺ + cod + 2 e⁻", "eV": {"ωB97M-V": 10.56, "PBE0-D3(BJ)": 10.65, "r²SCAN-D4": 10.88, "B2GP-PLYP-D3(BJ)": 11.19}, "agreement": "They agree on its sign, and span 0.63 eV (6% of ωB97M-V's).", "of_which_eV": {"zero-point": -0.08, "spin–orbit": -0.06}, "dissociation_energy_of_Rh(acac)(cod)⁺_into_these_in_ωB97M-V_eV": 3.73}, {"dissociative ionisation": "e⁻ + Rh(acac)(cod) → Rh(acac) + cod⁺ + 2 e⁻", "eV": {"ωB97M-V": 12.1, "PBE0-D3(BJ)": 12.17, "r²SCAN-D4": 12.42, "B2GP-PLYP-D3(BJ)": 12.83}, "agreement": "They agree on its sign, and span 0.73 eV (6% of ωB97M-V's).", "of_which_eV": {"zero-point": -0.17, "spin–orbit": -0.05}, "dissociation_energy_of_Rh(acac)(cod)⁺_into_these_in_ωB97M-V_eV": 5.28}, {"dissociative attachment": "e⁻ + Rh(acac)(cod) → Rh(acac)⁻ + cod", "eV": {"ωB97M-V": 3.03, "PBE0-D3(BJ)": 3.19, "r²SCAN-D4": 3.41, "B2GP-PLYP-D3(BJ)": 3.79}, "agreement": "They agree on its sign, and span 0.76 eV (25% of ωB97M-V's).", "of_which_eV": {"zero-point": -0.15, "spin–orbit": -0.04}, "dissociation_energy_of_Rh(acac)(cod)⁻_into_these_in_ωB97M-V_eV": 2.96}, {"ion pair": "e⁻ + Rh(acac)(cod) → Rh(acac)⁻ + cod⁺ + e⁻", "eV": {"ωB97M-V": 11.57, "PBE0-D3(BJ)": 11.53, "r²SCAN-D4": 11.66, "B2GP-PLYP-D3(BJ)": 12.31}, "agreement": "They agree on its sign, and span 0.78 eV (7% of ωB97M-V's).", "of_which_eV": {"zero-point": -0.21, "spin–orbit": -0.04}}]}], "notes": ["In ωB97M-V the lowest dissociative ionisation here is e⁻ + Rh(acac)(cod) → Rh(cod)⁺ + acac + 2 e⁻, at 10.24 eV. It's the lowest in the other methods too.", "In ωB97M-V the lowest dissociative attachment here is e⁻ + Rh(acac)(cod) → Rh(cod) + acac⁻, at 1.57 eV. It's the lowest in the other methods too."]}, "structures": [{"species": "Rh(acac)(cod)", "spin": "singlet", "in_ωB97X-D3(BJ)": {"parts": [{"part": "Rh", "count": 1, "Hirshfeld_charge_e": 0.34}, {"part": "acac", "count": 1, "distances_Å": {"Rh–O": [2.05, 2.05]}, "Hirshfeld_charge_e": -0.26}, {"part": "cod", "count": 1, "distances_Å": {"Rh–C": [2.09, 2.09, 2.106, 2.106]}, "Hirshfeld_charge_e": -0.09}], "angles_degrees": {"O–Rh–O": [91], "O–Rh–cod": [135]}, "zero_point_energy_eV": 8.148, "atoms_Å": "Rh 0.000 0.000 0.000; C 3.230 -1.693 -2.346; C 2.490 -1.137 -1.151; O 1.289 -0.792 -1.384; C 3.160 -1.044 0.083; C 2.619 -0.550 1.285; C 3.488 -0.523 2.523; O 1.440 -0.107 1.455; H 2.685 -2.572 -2.726; H 4.263 -1.978 -2.111; H 3.231 -0.939 -3.148; H 4.195 -1.386 0.111; H 4.497 -0.916 2.342; H 3.000 -1.113 3.314; H 3.558 0.514 2.886; C -2.034 2.235 0.305; C -1.663 2.161 -1.186; C -1.105 0.807 -1.580; C -1.655 -0.436 -1.227; C -2.947 -0.596 -0.433; C -2.674 -0.733 1.075; C -1.440 0.031 1.514; C -1.128 1.352 1.156; H -1.954 3.277 0.652; H -3.084 1.947 0.463; H -0.884 2.909 -1.400; H -2.529 2.425 -1.822; H -0.428 0.818 -2.443; H -1.357 -1.296 -1.838; H -3.612 0.257 -0.635; H -3.485 -1.487 -0.792; H -2.502 -1.795 1.313; H -3.556 -0.423 1.666; H -0.944 -0.366 2.408; H -0.404 1.876 1.791"}}, {"species": "Rh(acac)(cod)⁺", "spin": "doublet", "⟨S²⟩_in_ωB97M-V": 0.75, "spins_relaxed": ["doublet", "quartet"], "starts_relaxed": {"by the learned potential": 30, "by DFT": 3}, "in_ωB97X-D3(BJ)": {"parts": [{"part": "Rh", "count": 1, "Hirshfeld_charge_e": 0.59, "Hirshfeld_spin": 0.94}, {"part": "acac", "count": 1, "distances_Å": {"Rh–O": [1.988, 1.988]}, "Hirshfeld_charge_e": -0.03, "Hirshfeld_spin": 0.04}, {"part": "cod", "count": 1, "distances_Å": {"Rh–C": [2.198, 2.198, 2.213, 2.213]}, "Hirshfeld_charge_e": 0.44, "Hirshfeld_spin": 0.02}], "angles_degrees": {"O–Rh–O": [93], "O–Rh–cod": [134]}, "zero_point_energy_eV": 8.17, "atoms_Å": "Rh 0.000 0.000 0.000; C 3.827 0.494 1.835; C 2.775 -0.064 0.919; O 1.615 0.474 1.059; C 3.096 -1.084 0.013; C 2.215 -1.684 -0.898; C 2.696 -2.776 -1.810; O 0.973 -1.383 -1.045; H 3.926 1.575 1.651; H 4.801 0.009 1.694; H 3.500 0.368 2.878; H 4.124 -1.444 0.016; H 3.755 -3.015 -1.650; H 2.544 -2.465 -2.855; H 2.087 -3.678 -1.645; C -2.052 2.265 -0.458; C -1.900 1.484 -1.776; C -1.510 0.032 -1.597; C -1.963 -0.823 -0.607; C -3.021 -0.485 0.432; C -2.427 0.033 1.755; C -1.214 0.923 1.583; C -1.024 1.871 0.592; H -1.936 3.338 -0.666; H -3.060 2.146 -0.040; H -1.126 1.962 -2.398; H -2.830 1.538 -2.368; H -0.974 -0.427 -2.435; H -1.721 -1.885 -0.737; H -3.731 0.236 0.006; H -3.603 -1.395 0.638; H -2.127 -0.821 2.382; H -3.192 0.575 2.337; H -0.516 0.949 2.428; H -0.172 2.549 0.728"}}, {"species": "Rh(acac)(cod)⁻", "spin": "doublet", "⟨S²⟩_in_ωB97M-V": 0.76, "spins_relaxed": ["doublet", "quartet"], "starts_relaxed": {"by the learned potential": 26, "by DFT": 3}, "in_ωB97X-D3(BJ)": {"parts": [{"part": "Rh", "count": 1, "Hirshfeld_charge_e": 0.32, "Hirshfeld_spin": 0.64}, {"part": "acac", "count": 1, "distances_Å": {"Rh–O": [2.221, 2.221]}, "Hirshfeld_charge_e": -0.57, "Hirshfeld_spin": 0.07}, {"part": "cod", "count": 1, "distances_Å": {"Rh–C": [2.051, 2.051, 2.137, 2.137]}, "Hirshfeld_charge_e": -0.75, "Hirshfeld_spin": 0.29}], "angles_degrees": {"O–Rh–O": [86], "O–Rh–cod": [137]}, "zero_point_energy_eV": 7.988, "atoms_Å": "Rh 0.000 0.000 0.000; C 3.164 -2.558 -1.963; C 2.509 -1.594 -0.976; O 1.302 -1.341 -1.201; C 3.317 -1.091 0.076; C 2.922 -0.192 1.100; C 3.980 0.210 2.126; O 1.793 0.325 1.270; H 2.611 -3.511 -1.949; H 4.224 -2.750 -1.741; H 3.074 -2.141 -2.979; H 4.354 -1.432 0.100; H 4.956 -0.269 1.952; H 3.619 -0.055 3.132; H 4.103 1.304 2.099; C -2.096 2.050 0.733; C -1.642 2.430 -0.694; C -0.968 1.274 -1.417; C -1.491 -0.060 -1.407; C -2.870 -0.421 -0.845; C -2.788 -0.977 0.595; C -1.591 -0.434 1.359; C -1.222 0.950 1.346; H -2.065 2.947 1.377; H -3.152 1.732 0.728; H -0.906 3.251 -0.628; H -2.503 2.838 -1.268; H -0.324 1.565 -2.259; H -1.155 -0.709 -2.229; H -3.533 0.460 -0.879; H -3.350 -1.171 -1.499; H -2.680 -2.075 0.547; H -3.746 -0.788 1.127; H -1.279 -1.039 2.223; H -0.601 1.285 2.190"}}], "notes_on_the_results": {"doubts": ["The double hybrid lies 0.65 eV outside the other functionals' range for e⁻ + Rh(acac)(cod) → Rh(acac)⁻ + cod⁺ + e⁻. Either side may be wrong, as where one determinant describes a species badly.", "The methods disagree on the spin of Rh(cod)⁻: the triplet is lower in PBE0-D3(BJ) and r²SCAN-D4, by up to 0.18 eV. The relaxed Rh(cod)⁻ is taken as the singlet in every method.", "The methods disagree on the spin of Rh(acac): the triplet is lower in B2GP-PLYP-D3(BJ), by up to 0.03 eV. The relaxed Rh(acac) is taken as the singlet in every method.", "In ωB97M-V, Rh(acac) is a mixture of spins (⟨S²⟩ is 0.41, against 0.00 for a pure singlet), and no energy is corrected for that.", "The methods disagree on the spin of Rh(acac)⁻: the quartet is lower in B2GP-PLYP-D3(BJ), by up to 0.12 eV. The relaxed Rh(acac)⁻ is taken as the doublet in every method.", "In ωB97M-V, Rh(acac)⁻ is a mixture of spins (⟨S²⟩ is 1.20, against 0.75 for a pure doublet), and no energy is corrected for that."]}, "run_times": ["ωB97X-D3(BJ) relaxations of a neutral species, with its vibrations, and its single points in four functionals and with spin–orbit coupling, and its ions at that structure, its Hartree–Fock orbitals and its dipole in small fields, in PySCF (35 atoms): 2,325 s on 32 vCPUs (Intel Xeon).", "search over the ions' shapes, conformers and spins, with the learned potential OrbMol-v2, 5 runs (14 to 35 atoms): 59 to 352 s each on 4 vCPUs (AMD EPYC, Intel Xeon).", "ωB97X-D3(BJ) relaxations of a cation, with its vibrations, and its single points in four functionals and with spin–orbit coupling, in PySCF (35 atoms): 3,541 s on 32 vCPUs (Intel Xeon).", "ωB97X-D3(BJ) relaxations of an anion, with its vibrations, and its single points in four functionals and with spin–orbit coupling, in PySCF (35 atoms): 3,710 s on 32 vCPUs (AMD EPYC).", "ωB97X-D3(BJ) relaxations of a neutral species, with its vibrations, and its single points in four functionals and with spin–orbit coupling, and its ions at that structure, its Hartree–Fock orbitals and its dipole in small fields, in PySCF, 4 runs (14 to 21 atoms): 596 to 2,645 s each on 8 vCPUs (AMD EPYC).", "ωB97X-D3(BJ) relaxations of a cation, with its vibrations, and its single points in four functionals and with spin–orbit coupling, in PySCF, 4 runs (14 to 21 atoms): 431 to 1,425 s each on 8 vCPUs (AMD EPYC, Intel Xeon).", "ωB97X-D3(BJ) relaxations of an anion, with its vibrations, and its single points in four functionals and with spin–orbit coupling, in PySCF, 3 runs (14 to 21 atoms): 517 to 2,406 s each on 8 vCPUs (AMD EPYC, Intel Xeon).", "ωB97X-D3(BJ) relaxations of an anion, in PySCF (20 atoms): 167 s on 8 vCPUs (AMD EPYC)."]}